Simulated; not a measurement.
{"formula": "YFe4As2", "space_group": "P4_2/mnm", "property": "magnetic ground state among collinear orders", "method": {"name": "r²SCAN", "program": "dft", "known_error": "On metals of V to Ni other than oxides and halides in our tests, it told rightly whether a magnet has a net moment or is an antiferromagnet in 82 of 96, made strong magnets' net moments 14% too large on average, and gave moments to 13 of 22 that have no magnetic order. Its competing phases and elements may have used any of our builds. Put on one zero, their energies agreed within 0.13 meV per atom in nine of ten, but about one magnetic run in fifty ended in another state."}, "notes": ["The moments are spins alone, and a site's is that within a sphere whose radius is about 0.4 of its atom's shortest bond.", "Moments that are too large can reverse the polarisation's sign, as they do in iron.", "r²SCAN puts the magnetic metals Cr, Fe and Co too low in energy beside many of their compounds, so one that has been made can seem unstable, most of all where that element is among its competing phases.", "In our tests r²SCAN made most magnetic metals' net moments too large, a few by over half. A weak moment can be several times too large, and even a large one may not be real."], "caution": "Some of these results are doubtful; see the notes after them.", "structure": {"cell": {"a": 7.565, "c": 3.724}, "sites": [["Y", "2a", 0, 0, 0], ["Fe", "8i", 0.15, 0.5828, 0], ["As", "4f", 0.2861, 0.2861, 0]], "relaxed_in": "r²SCAN", "starting_structure": "a guess, made by putting other elements into another crystal's structure, and relaxing or resizing it with learned potentials"}, "values": {"magnetic_order": "ferromagnetic", "kind_of_order_is_decided_in_this_method": true, "net_moment_μB_per_formula_unit": 10.58, "magnetisation_T": 1.16, "site_moments_μB": {"Y": -0.14, "Fe": 2.79}, "spin_polarisation_at_fermi_level_percent": -62, "list_of_orders": [{"order": "parallel spins", "energy_meV_per_magnetic_atom": 0}, {"order": "spins opposed in none of the Fe–Fe pairs at 2.59 Å, none at 2.61 Å, half at 2.86 Å and half at 4.63 Å", "energy_meV_per_magnetic_atom": 67}, {"order": "spins opposed in none of the Fe–Fe pairs at 2.59 Å, none at 2.61 Å, all at 2.86 Å and all at 4.63 Å", "energy_meV_per_magnetic_atom": 74}, {"order": "spins opposed in none of the Fe–Fe pairs at 2.59 Å, half at 2.61 Å, none at 2.86 Å and all at 4.63 Å", "energy_meV_per_magnetic_atom": 126}, {"order": "spins opposed in all of the Fe–Fe pairs at 2.59 Å, half at 2.61 Å, none at 2.86 Å and none at 4.63 Å", "energy_meV_per_magnetic_atom": 160}]}, "ground_state": {"method": "r²SCAN", "program": "dft", "energy_above_hull_meV_per_atom": 106}, "notes_on_the_results": {"notes": ["By their coarse meshes of k-points, the list's energies can be several meV off.", "The polarisation is averaged over about 0.1 eV, and is negative since it favours the minority spin.", "This is the lowest state found from 18 collinear starts. The list's distances and energies, per Fe, are from rougher runs with fewer k-points, on the structure relaxed from parallel spins. With the two compared states relaxed and with the full k-points, the best other state lies 58 meV per Fe higher. The list leaves out further states, from +134 up."]}}